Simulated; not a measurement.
{"formula": "Ti2Mn3Ga", "space_group": "P6_3/mmc", "property": "electric field gradients and quadrupole couplings", "method": {"name": "r²SCAN", "program": "dft", "known_error": "In our tests on 74 crystals, none a known magnet or with a U, 83 quadrupole couplings lay typically 10% from the measured ones, but small ones can be far off, and in four salts with nearly degenerate d orbitals Fe's Mössbauer splittings were mostly 1.6 to 3 times too large."}, "notes": ["The gradients are for atoms at rest. Vzz is the tensor's principal value of largest size. A coupling is the size of eQVzz/h, for the isotope's tabulated quadrupole moment Q (Stone, IAEA, INDC(NDS)-0833, 2021).", "The remaining notes are on the crystal's structure and ground state.", "A non-collinear magnetic order, of which none was calculated, may be lower.", "r²SCAN can give a metal moments that are too large, or that the real one lacks, and can choose the wrong order."], "caution": "Some of these results are doubtful; see the notes after them.", "structure": {"cell": {"a": 5.008, "c": 8.066}, "sites": [["Ti", "4f", "1/3", "2/3", 0.0685], ["Mn", "6h", 0.8273, 0.6546, 0.25], ["Ga", "2a", 0, 0, 0]], "relaxed_in": "r²SCAN", "starting_structure": "a guess, made by putting other elements into a known structure and scaling its cell"}, "values": {"sites": {"Ti": {"Vzz_1e21_V_per_m2": 1.26, "asymmetry": 0.36, "isotope": "49Ti", "quadrupole_coupling_size_MHz": 7.5, "highest_NQR_line_MHz": 1.59}, "Mn": {"Vzz_1e21_V_per_m2": 3.16, "asymmetry": 0.65, "isotope": "55Mn", "quadrupole_coupling_size_MHz": 25.2, "highest_NQR_line_MHz": 7.08}, "Ga": {"Vzz_1e21_V_per_m2": -5.15, "asymmetry": 0.1, "Vzz_axis": "along c", "isotope": "69Ga", "quadrupole_coupling_size_MHz": 21.3, "highest_NQR_line_MHz": 10.7}}}, "ground_state": {"method": "r²SCAN", "program": "dft", "energy_above_hull_meV_per_atom": 31, "magnetic_order": "antiferromagnetic", "kind_of_order_is_decided_in_this_method": false}, "notes_on_the_results": {"notes": ["Among the atoms of Ga, Vzz lies along 2 different directions.", "By Löwdin's projections, Ga's p orbital along the axis of Vzz holds 1.05 electrons, and the two across it 1.02 each on average. These counts move charge from anions to cations, so they compare only between sites with like neighbours, and to about 0.03 electron. In our tests an imbalance of under 0.2 electron followed the gradient poorly.", "At Ti and Mn, a coarser mesh of k-points may change the gradient by up to a quarter, or by 0.04 × 10²¹ V/m² where it is small.", "The gradients are those of the magnetic state, whose order, uneven filling of the orbitals or slight distortion can give a site a gradient or an asymmetry that the structure's symmetry forbids. Where it makes a site's atoms differ, the largest is given. Vzz runs from −2.88 to +3.16 at Mn. An NQR line leaves out the hyperfine field of that order, which would split it.", "The remaining notes are on the crystal's structure and ground state.", "The magnetic order is undecided, since the lowest states are too close to rank with confidence.", "In its magnetic order, a distortion strains the crystal by up to 2.7% and shifts atoms by up to 0.04 Å, which is averaged out in the structure that is given."]}, "run_times": {"this_property": ["r²SCAN single point with electric field gradients, 2 runs (12 atoms, spin-polarised): 67 s (480 k-points) and 2.3 min (1,024 k-points) on 16 vCPUs (AMD EPYC).", "r²SCAN single point (12 atoms, 480 k-points, spin-polarised): 71 s on 16 vCPUs (AMD EPYC).", "Together these used 74 vCPU-minutes."]}}